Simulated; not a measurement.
{"formula": "IrAsSe", "space_group": "P2_13", "property": "band gap", "method": {"name": "HSE06, without phonons or spin–orbit coupling, but for the values that name the coupling", "program": "dft", "known_error": "In our tests on nine compounds of Pd, Pt or Ir without moments, none an oxide, fluoride or chloride, HSE06 missed the measured gap by 0.3 eV on average, either way."}, "notes": ["In our tests on eight semiconductors of Ru or Ir, HSE06's gaps were 0.3 eV wider than measured on average, and r²SCAN's were the nearer in six.", "HSE06's band edges were sought on its k-mesh, at points where the ground state's bands lie at or near their edges, and where its own levels pointed to a narrower gap. So a place that symmetry doesn't fix is usually taken from those bands, and is only rough.", "The change that spin–orbit coupling makes to the gap is from HSE06 made self-consistent with it.", "Coordinates of k are in the reciprocal axes of the conventional cell."], "structure": {"cell": {"a": 5.972}, "sites": [["Ir", "4a", 0.005, 0.005, 0.005], ["As", "4a", 0.6193, 0.6193, 0.6193], ["Se", "4a", 0.3831, 0.3831, 0.3831]], "relaxed_in": "r²SCAN", "starting_structure": "a calculated one from the Materials Project"}, "values": {"band_gap_eV": 2.12, "gap_type": "indirect", "valence_top_at": "near k = (0.4, 0.4, 0)", "conduction_bottom_at": "Γ", "least_direct_gap_eV": 2.53, "least_direct_gap_at": "near k = (0.36, 0.01, 0.31)", "band_gap_with_spin_orbit_eV": 2.08, "least_direct_gap_with_spin_orbit_eV": 2.48}, "ground_state": {"method": "r²SCAN", "program": "dft", "energy_above_hull_meV_per_atom": 8, "band_gap_eV": 1.63, "band_gap_with_spin_orbit_eV": 1.58, "magnetic_order": "none"}, "notes_on_the_results": {"notes": ["The remaining notes are on the crystal's structure and ground state.", "The crystal lies 8 meV per atom above another structure of this formula, one from OQMD in space group Pca2_1."]}, "run_times": {"this_property": ["HSE06 single point with band energies, 2 runs (12 atoms): 21 s (3×3×3 k-mesh, bands at 2 k-points) and 36 s (54 k-points, bands at 5 k-points) on 16 vCPUs (AMD EPYC).", "HSE06+SOC single point with band energies (12 atoms, 3×3×3 k-mesh, bands at 2 k-points): 93 s on 32 vCPUs (AMD EPYC).", "Together these used 65 vCPU-minutes."]}}